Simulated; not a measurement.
{"formula": "TiMoC2", "space_group": "R3m", "property": "orbital make-up of the electronic states", "method": {"name": "r²SCAN, with Löwdin's projections of the states", "program": "our DFT code", "known_error": "In our tests on 61 crystals, our DFT code and VASP agreed within 0.05 eV on a centre and 1 point on a share nine times in ten, but another choice of orbitals often changes a share by 10 to 60% of itself, and typically moves a centre by 0.1 eV, or by 0.3 for an early metal's d and 0.7 for a metal's p."}, "notes": ["Our DFT code projects the states on free atoms' orbitals, made orthogonal by Löwdin's method, and our own script averages over energy, so counts and shares are approximate.", "A shell's centre is the mean energy of the middle 80% of its filled states, over all its element's atoms, and its marks are the means around their 10% and 90% points. Its count includes its share of the bonds, so a formally empty shell has one too.", "Energies are from the Fermi level, and states are counted down to −17 eV. A shell may have gaps between its marks, so its centre is a mean and needn't be a level. Weight in a distant band can pull a mark far out, and the centre too.", "Densities of states are of both spins, and are converged to about 5%, except beside narrow peaks and in dips. Those at the Fermi level are averaged over about 0.1 eV, so beside a steep edge they take in its tail.", "The rest of the states lies in shells that aren't named, such as most elements' outer s, or in no orbital, as between the atoms. Most metals' empty p shells aren't projected on, so their neighbours' counts and shares take in part of that weight."], "structure": {"cell": {"a": 3.005, "c": 15.748}, "sites": [["Ti", "3a", 0, 0, 0], ["Mo", "3a", 0, 0, 0.1758], ["C", "3a", 0, 0, 0.4226], ["C", "3a", 0, 0, 0.5902]], "relaxed_in": "r²SCAN", "starting_structure": "a calculated one from the Alexandria database"}, "values": {"filled_shells": {"Ti 3d": {"electrons_per_atom": 2.7, "centre_eV": -3.66, "lower_mark_eV": null, "upper_mark_eV": -1.6}, "Mo 4d": {"electrons_per_atom": 4.9, "centre_eV": null, "lower_mark_eV": null, "upper_mark_eV": -1.2}, "C 2p": {"electrons_per_atom": 3.3, "centre_eV": -3.9, "lower_mark_eV": -6.1, "upper_mark_eV": -1.8}}, "states_at_the_fermi_level_per_eV_per_atom": 0.045, "mean_states_per_eV_per_atom_in_ranges_from_the_fermi_level": {"−1.5 to 0 eV": 0.24, "−0.3 to 0 eV": 0.025, "0 to 0.3 eV": 0.07, "0 to 1.5 eV": 0.41}, "shares_at_the_fermi_level_percent": {"Ti 3d": 51, "Mo 4d": 40, "C 2p": 9, "the rest": 1}, "states_at_the_fermi_level_per_eV_per_atom_of_its_element": {"Ti 3d": 0.092, "Mo 4d": 0.072, "C 2p": 0.008}}, "ground_state": {"method": "r²SCAN", "program": "our DFT code", "energy_above_hull_meV_per_atom": 53, "magnetic_order": "none"}, "notes_on_the_results": {"notes": ["Part of Mo 4d lies far down, among the s bands, which pull its lower mark down to −9.3 eV, and can pull its centre too, which comes out at −3.94 eV, so neither is given as a value.", "Part of Ti 3d lies far down, among the s bands, which pull its lower mark down to −8.8 eV, so that isn't given as a value.", "Within 1.5 eV of the Fermi level the density of states, per eV and atom and averaged over about 0.1 eV, is highest (0.82) at the upper end of that range. Within 1.5 eV of the Fermi level it is lowest (0.021) at −0.20 eV.", "The remaining notes are on the crystal's structure and ground state.", "The crystal lies 53 meV per atom above another structure of this formula, one from our own calculations in space group P6_3/mmc."]}, "run_times": {"this_property": ["Our DFT code, r²SCAN single point with density of states (4 atoms, 14×14×14 k-mesh, 25×25×25 k-mesh for the density of states): 15 s on 16 vCPUs (AMD EPYC)."]}}